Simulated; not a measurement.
{"formula": "AuAsOSe", "space_group": "P2_1", "property": "relaxed structure and formation energy", "method": {"name": "r²SCAN", "program": "our DFT code", "known_error": "On compounds other than oxides and halides in our tests, it missed measured formation enthalpies by 0.06 eV per atom and volumes by 1.6% on average. Its competing phases and elements may have used any of our builds. Put on one zero, their energies agreed within 0.13 meV per atom in nine of ten, but about one magnetic run in fifty ended in another state."}, "notes": ["The values with spin–orbit coupling rest on a further run, with no atom moved. All the others leave it out. In our tests on six compounds, our DFT code and VASP differed by 0.01 eV per atom on average in the coupling's effect on the formation energy.", "The hull is built from a list of measured and predicted phases of these elements, in the same method. Most of those were relaxed by a learned potential and then loosely by DFT, which in a few left the potential's cell as it was.", "In our tests the cohesive energies of 22 transition metals missed by 0.4 eV per atom on average, and a compound carries its elements' errors in proportion.", "A label such as Au1 counts that element's sites, in the structure's order.", "Our list of phases has no other structure of this formula, so none was compared.", "In our tests on compounds of Rh, Ir, Pd, Pt or Au with oxygen or a halogen, the gap in r²SCAN was typically 30 to 50% narrower than HSE06's, which may itself be too wide.", "With spin–orbit coupling a gap in r²SCAN is usually too narrow, so it needn't be nearer the real one than the gap without."], "caution": "Some of these results are doubtful; see the notes after them.", "structure": {"cell": {"a": 6.915, "b": 4.604, "c": 11.895, "beta": 98.19}, "sites": [["Au", "2a", 0.0568, 0, 0.1997], ["Au", "2a", 0.3457, 0.2112, 1], ["As", "2a", 0.1405, 0.6013, 0.4674], ["As", "2a", 0.4445, 0.3976, 0.6808], ["O", "2a", 0.0848, 0.2271, 0.4888], ["O", "2a", 0.2931, 0.6658, 0.601], ["Se", "2a", 0.2175, 0.1788, 0.7996], ["Se", "2a", 0.3591, 0.265, 0.2042]], "relaxed_in": "r²SCAN", "before_relaxation": {"source": "a calculated one from the Open Quantum Materials Database", "space_group": "P2_1", "cell": {"a": 6.482, "b": 4.947, "c": 11.617, "beta": 94.28}, "sites": [["Au", "2a", 0.0636, 0, 0.1969], ["Au", "2a", 0.3494, 0.1813, 0.9964], ["As", "2a", 0.1411, 0.5066, 0.4551], ["As", "2a", 0.4709, 0.3669, 0.6796], ["O", "2a", 0.0918, 0.152, 0.4873], ["O", "2a", 0.3242, 0.5878, 0.578], ["Se", "2a", 0.2027, 0.1607, 0.7955], ["Se", "2a", 0.386, 0.2567, 0.2056]]}}, "values": {"formation_energy_eV_per_atom": -0.514, "energy_above_hull_meV_per_atom": 90, "cohesive_energy_eV_per_atom": 3.43, "band_gap_eV": 1.98, "gap_is_direct": false, "least_direct_gap_eV": 2.09, "density_g_per_cm3": 6.5, "volume_Å3_per_atom": 23.43, "magnetic_order": "none", "formation_energy_with_spin_orbit_eV_per_atom": -0.501, "band_gap_with_spin_orbit_eV": 1.87, "least_direct_gap_with_spin_orbit_eV": 1.99, "dimensions_of_bonding": 3, "is_polar": true, "nearest_neighbours_Å": {"As–O": 1.79, "Au–Se": 2.41}, "neighbours": {"Au1": "2 Se at 2.41 Å (172° apart)", "Au2": "2 Se at 2.43 Å (161° apart) and 2 Au at 3.14 Å", "As1": "3 O (1 at 1.79, 1 at 1.80 and 1 at 1.81 Å) [AsO₃ trigonal pyramid]", "As2": "1 O at 1.80 Å and 2 Se at 2.46 and 2.47 Å [AsOSe₂ trigonal pyramid]", "O1 and O2": "2 As at 1.79 to 1.81 Å (124 to 125° apart)", "Se1 and Se2": "2 Au at 2.41 to 2.43 Å and 1 As at 2.46 to 2.47 Å"}, "lowest_mixture_of_other_formulas": [{"formula": "As2O3", "space_group": "P2_1/c", "share_of_atoms": 0.417, "formation_energy_eV_per_atom": -1.265, "structure_is_from": "the Materials Project"}, {"formula": "AuSe", "space_group": "C2/m", "share_of_atoms": 0.333, "formation_energy_eV_per_atom": -0.132, "structure_is_from": "the Materials Project"}, {"formula": "AuAsSe", "space_group": "Pbca", "share_of_atoms": 0.25, "formation_energy_eV_per_atom": -0.132, "structure_is_from": "our own calculations"}], "energy_above_that_mixture_meV_per_atom": 90}, "notes_on_the_results": {"notes": ["DFT reaches this structure both by itself and after a learned potential has taken the relaxation's first steps. No distortion of lower symmetry was looked for, except any that an order of spins or orbitals brings, so the crystal may be unstable against one.", "The crystal's relaxation moved far from the starting structure.", "Through its 3 O, As1 shares corners with 3 As (As–O–As 124 to 125°). Through its 1 O and 2 Se, As2 shares a corner with 1 As (As–O–As 125°). That count leaves out Au.", "The formation energy is relative to fcc Au, black As (not its usual form), O₂ molecules and trigonal Se.", "No moments survive from a start with parallel spins.", "The band gap is indirect, from the zone-boundary point k = (0, 0, 0.5) to a point near k = (0.37, 0.37, 0.06). The least direct gap lies at Γ. Here k is in the reciprocal axes of the conventional cell."]}, "run_times": {"relaxation_and_ground_state": ["The learned potential PET-MAD, first guess at the structure, which DFT may not use (16 atoms): 21 s on 4 vCPUs (AMD EPYC).", "Our DFT code, r²SCAN single point, 3 runs (16 atoms): from 21 s (18 k-points) to 47 s (30 k-points, spin-polarised) on 4 vCPUs (AMD EPYC), summing to 1.8 min.", "Our DFT code, r²SCAN single point (16 atoms, 120 k-points): 20 s on 16 vCPUs (AMD EPYC).", "Our DFT code, r²SCAN relaxation (16 atoms, 30 k-points, 9 steps): 23 s on 16 vCPUs (AMD EPYC).", "Our DFT code, r²SCAN relaxation, 2 runs (16 atoms, 18 k-points): 24 s (2 steps) and 43 s (9 steps) on 4 vCPUs (AMD EPYC).", "Our DFT code, r²SCAN single point with band energies, 2 runs (16 atoms, 30 k-points): 22 s (bands at 36 k-points) and 23 s (bands at 85 k-points) on 16 vCPUs (AMD EPYC).", "Our DFT code, r²SCAN single point with band energies (16 atoms, 30 k-points, bands at 15 k-points): 35 s on 4 vCPUs (AMD EPYC).", "Our DFT code, r²SCAN+SOC single point with band energies, 2 runs (16 atoms, 18 k-points): 25 s (bands at 14 k-points) and 30 s (with a search for the band edges over many further k-points) on 16 vCPUs (AMD EPYC).", "Together these used 53 vCPU-minutes."]}}